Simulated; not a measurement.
{"formula": "Sc2TeSe2", "space_group": "Immm", "property": "point defect", "of": {"defect": "N on Te's site"}, "method": {"name": "r²SCAN+rVV10 supercell at one k-point, searched from several starting structures in PBEsol, corrected for its size, and set against HSE06's band edges", "program": "VASP 6.6.1, with our DFT code for the band edges and the permittivity, and pydefect 0.10.1 for the correction", "known_error": "Twenty-four acceptors' levels were 0.26 eV from measured ones on average, and mostly too deep; formation energies were 0.5 eV off for Schottky and Frenkel pairs, nearly all in halides, and a like calculation of neutral oxygen vacancies was 0.8 eV off."}, "notes": ["Charges from +1 to −1 were calculated, in a supercell of 50 atoms whose images lie 11.4 Å apart. There, at one mean-value k-point, away from Γ, VASP relaxed nine defect structures with PBEsol, and then, with r²SCAN+rVV10, the best at each charge that the defect held. A relaxation stops, often at its first step in the second functional, once it is predicted to gain under 4 meV more in the first or 8 meV in the second, and that gain is counted. One that runs out of steps may have up to 50 meV left. The size correction (after Kumagai and Oba) uses a static permittivity of 17 to 25 by axis.", "N₂ is taken as no richer than at 1000 K and 1 bar, and all else is at 0 K.", "Only the nearest neighbours are listed, so longer bonds may be left out.", "The remaining notes are on the crystal's structure and ground state.", "Without spin–orbit coupling, a narrow gap in r²SCAN+rVV10 of a compound of Sb, Te, Hg or Tl can be too wide as well as too narrow.", "With spin–orbit coupling a gap in r²SCAN+rVV10 is usually too narrow, so it needn't be nearer the real one than the gap without."], "caution": "Some of these results are doubtful; see the notes after them.", "structure": {"cell": {"a": 3.96, "b": 5.354, "c": 12.522}, "sites": [["Sc", "4i", 0, 0, 0.1687], ["Te", "2b", 0, 0.5, 0.5], ["Se", "4j", 0.5, 0, 0.3142]], "relaxed_in": "r²SCAN+rVV10", "starting_structure": "a calculated one, made by putting other elements into a structure from the Materials Project or the Crystallography Open Database and relaxing it with the learned potential PET-OMat"}, "values": {"host_band_gap_eV": 1.34, "stable_charges": [0, -1], "transition_levels": [{"charges": "0/-1", "above_valence_band_eV": 0.01, "below_conduction_band_eV": 1.33, "kind": "shallow acceptor"}], "formation_energy_with_fermi_level_at_valence_band_top_eV": {"0": 3.01, "-1": 3.02}, "formation_energy_with_fermi_level_in_mid_gap_eV": 2.35, "growth_for_these_energies": {"favours_the_defect": "most", "chemical_potentials_from_elements_at_0_K_eV": {"N": -1.03, "Te": -0.08}, "in_equilibrium_with": ["the phases into which the crystal would decompose, in its place", "N₂ gas at 1000 K and 1 bar", "solid Sc₂Te₃ from the Materials Project", "solid ScN from the Materials Project"]}}, "ground_state": {"method": "r²SCAN+rVV10", "program": "our DFT code", "energy_above_hull_meV_per_atom": 33, "magnetic_order": "none"}, "notes_on_the_results": {"notes": ["Aligned by the mean electrostatic potential, HSE06's valence-band top lies 0.16 eV below r²SCAN+rVV10's, and its conduction-band bottom 0.26 eV above r²SCAN+rVV10's, whose gap is 0.91 eV with the supercell's settings. These values leave out spin–orbit coupling, which narrows the ground state's gap by 0.15 eV. Unless it is said below, a deep level stays put while those edges move, so its depth changes by that edge's shift.", "The level (0/−1) is shallow: no deeper state of its hole was found by a search that began in PBEsol, and a hydrogen-like model with a calculated band mass of 0.27 free-electron masses binds it by under 0.01 eV.", "At a charge of −1, it has 3 Sc at 2.02 to 2.08 Å, where Te had 4 Sc at 2.90 Å (of which 1 Sc is now 3.77 Å away), and lies 0.6 Å off the site, and 2 Sc atoms have moved 0.9 to 1.0 Å towards the defect's site.", "These energies put the crystal 33 meV per atom above its competing phases of other formulas, so it is taken as level with them, which narrows the chemical potentials' range or fixes them."]}, "run_times": {"this_property": ["Our DFT code, r²SCAN single point, 2 runs (5 atoms): 7 s (72 k-points) and 12 s (320 k-points) on 4 vCPUs (AMD EPYC).", "Our DFT code, r²SCAN single point with band energies, 2 runs (5 atoms, 72 k-points): 8 s (bands at 28 k-points) and 10 s (bands at 78 k-points) on 4 vCPUs (AMD EPYC).", "Our DFT code, HSE06 single point with band energies (5 atoms, 135 k-points, bands at 6 k-points): 76 s on 16 vCPUs (AMD EPYC).", "Our DFT code, r²SCAN single point with band energies (5 atoms, 144 k-points, bands at 4 k-points): 7 s on 4 vCPUs (AMD EPYC).", "Our DFT code, r²SCAN DFPT Γ-point phonons, permittivity and Born charges with their ground state (5 atoms, 135 k-points, further k-points of its own for the field's response): 27 s on 16 vCPUs (AMD EPYC).", "pydefect, finite-size charge corrections, 10 runs: 2 to 4 s each on 4 vCPUs (AMD EPYC), summing to 26 s.", "Its runs, timed or not, include those on the perfect crystal, and any on an element, but not those behind its hull of competing phases."]}}